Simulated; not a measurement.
{"formula": "CuWO4", "space_group": "P-1", "property": "the elastic constants, and the bulk, shear and Young's moduli", "method": {"name": "small strains, starting from the crystal as relaxed in revTPSS", "program": "VASP 6.6.1", "run_in": "revTPSS", "as_run": ["VASP strained the relaxed crystal, in revTPSS."], "by_quantity": ["bulk modulus: revTPSS, Hill's mean"], "in_general": "The cell is strained slightly along each independent direction, its atoms are relaxed, and the elastic constants are read from the stresses, in the ground state's own method and magnetic order. The moduli are Hill's means for a dense polycrystal at 0 K. They say how a perfect crystal gives at first, and nothing of when it yields or breaks. Our DFT code, VASP or ABINIT gives the forces and stresses, and our own scripts fit the constants to them. Outside our DFT code they also relax the atoms, and they correct VASP's stress for its cutoff."}, "notes": ["VASP strained the relaxed crystal, in revTPSS."], "caution": "Some of these results are doubtful; see the notes after them.", "structure": {"cell": {"a": 4.739, "b": 4.885, "c": 5.893, "alpha": 87.71, "beta": 82.06, "gamma": 86.95}, "sites": [["Cu", "2i", 0.007, 0.251, 0.345], ["W", "2i", 0.4802, 0.2533, 0.829], ["O", "2i", 0.2332, 0.9052, 0.3814], ["O", "2i", 0.2498, 0.4288, 0.6494], ["O", "2i", 0.2828, 0.9456, 0.9126], ["O", "2i", 0.2861, 0.4294, 0.1207]], "relaxed_in": "revTPSS", "starting_structure": "a measured one from the Crystallography Open Database"}, "values": {"bulk_modulus_in_GPa": 104, "shear_modulus_in_GPa": 52, "Young's_modulus_in_GPa": 133}, "notes_on_the_results": {"notes": ["Elastic constants in GPa (atoms relaxed under strains of about 1%, x along a and y in the plane of a and b): C₁₁ = 170, C₁₂ = 103, C₁₃ = 98.8, C₂₂ = 279, C₂₃ = 104, C₃₃ = 182, C₄₄ = 71.1, C₅₅ = 53.0, C₆₆ = 71.7, C₁₄ = −8.3, C₁₅ = −52.5, C₁₆ = −37.9, C₂₄ = −23.7, C₂₅ = −20.2, C₂₆ = −58.3, C₃₄ = −28.9, C₃₅ = −50.0, C₃₆ = −12.2, C₄₅ = 6.5, C₄₆ = −0.4, C₅₆ = −4.7.", "A polycrystal, by Hill's mean: bulk modulus 104 GPa, shear modulus 51.7 GPa, Young's modulus 133 GPa, Poisson's ratio 0.29. The crystal is so anisotropic that the mean is only a rough guide, since Reuss's and Voigt's bounds put the bulk modulus between 69.9 and 138 GPa and the shear modulus between 42.6 and 60.8 GPa.", "The constants are rough, as the moments change abruptly under strain."], "on_the_method": {"caveats": ["The constants are rough, as the moments change abruptly under strain."]}}, "run_times": {"this_calculation": ["The learned potential PET-OMat, finite-difference Hessian to precondition DFT's relaxation, 13 runs (24 atoms): 10 to 11 s each on 4 vCPUs (AMD EPYC), summing to 2.3 min.", "VASP, revTPSS relaxation in a fixed cell for the elastic constants, 13 runs (24 atoms, 210 k-points, spin-polarised): from 38 min (5 steps) to 1.7 h (3 steps) on 32 vCPUs, summing to 12 h.", "Together these used 389 vCPU-hours."]}}